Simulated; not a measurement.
{"formula": "LaTe3", "space_group": "Cmcm", "property": "relaxed structure and ground state", "method": {"name": "r²SCAN+D3", "program": "dft", "in_general": "The crystal is relaxed with density functional theory in a plane-wave PAW code, using r²SCAN+D3, with spin. That is r²SCAN, a meta-GGA functional, with the D3(BJ) correction for dispersion forces. DFT starts from a learned potential's guess (PET-MAD or PET-OMat) where that lies near the starting structure, and from the starting structure too where the guess goes far. A few collinear magnetic orders are tried wherever a moment survives, and the relaxation keeps the starting symmetry unless such an order lowers it. All this is at 0 K, for perfectly ordered crystals, without zero-point energy, spin–orbit coupling or a Hubbard U. D3 adds an attraction between pairs of atoms, whose strength goes by their elements and their numbers of neighbours. It is used with Becke–Johnson damping and without its three-body term. D4 has one, but its pair terms differ too, since they depend on charges and have other fitted numbers. In the binding between layers, chains or molecules, that difference outweighed the triples in about half of 38 crystals that we compared. For some elements the pairs' strength can change abruptly with the number of neighbours, which put steps of up to 75 meV per atom in the energies of their measured crystals as we scaled the cells. Such steps turned up with Cr, Mn, Fe, Co, Ni, Ge, Mo, Tc, Ru, Pd, In, Sn, W, Re, Tl and Pb, though seldom with some of them."}, "values": {"volume_Å3_per_atom": 32.25, "density_g_per_cm3": 6.71, "formation_energy_eV_per_atom": -1.256, "band_gap_eV": 0.0, "magnetic_order": "none"}, "structure": {"cell": {"a": 4.426, "b": 26.62, "c": 4.38}, "sites": [["La", "4c", 0, 0.1693, 0.25], ["Te", "4c", 0, 0.2956, 0.25], ["Te", "4c", 0, 0.5709, 0.25], ["Te", "4c", 0, 0.9295, 0.25]], "relaxed_in": "r²SCAN+D3", "starting_structure": "a calculated one from the Materials Project", "before_relaxation": {"space_group": "Cmcm", "cell": {"a": 4.428, "b": 27.172, "c": 4.431}, "sites": [["La", "4c", 0, 0.1705, 0.25], ["Te", "4c", 0, 0.295, 0.25], ["Te", "4c", 0, 0.5734, 0.25], ["Te", "4c", 0, 0.9265, 0.25]]}}, "notes_on_the_results": {"notes": ["Relaxed LaTe₃: space group Cmcm, 8 atoms in the primitive cell, 32.25 Å³ per atom, 6.71 g/cm³", "Neighbours: La has 9 Te at 3.25 to 3.43 Å. Te1 has 5 La (4 at 3.25 and 1 at 3.36 Å). Te2 has 4 Te at 3.11 Å and 2 La at 3.43 Å. Te3 has 4 Te at 3.11 Å and 2 La at 3.42 Å.", "The strongest bonds, judged by their lengths, form layers, and the shortest contact between those is Te–Te at 4.34 Å.", "Formation energy: −1.256 eV per atom, from double hcp La (space group P6_3/mmc) and trigonal Te (space group P3_121).", "Magnetism: no moments. No lower state came from starting with parallel spins.", "Band gap (r²SCAN+D3): none, so it is a metal. The density of states at the Fermi level, averaged over about 0.1 eV, is 0.19 per eV per atom."]}, "run_times": {"this_calculation": ["r²SCAN+D3 single point, 4 runs (8 atoms): from 13 s (48 k-points, spin-polarised) to 23 s (120 k-points, spin-polarised, light settings) on 4 vCPUs, summing to 64 s.", "r²SCAN+D3 relaxation, 2 runs (8 atoms, 7 steps): 11 s (144 k-points) and 43 s (495 k-points) on 16 vCPUs (Intel Xeon).", "r²SCAN+D3 single point with band energies (8 atoms, 243 k-points, bands at 182 k-points): 12 s on 16 vCPUs (Intel Xeon).", "s-dftd3, D3 dispersion energies at several volumes (8 atoms): 2 s on 4 vCPUs (Intel Xeon).", "Together these used 22 vCPU-minutes."]}}